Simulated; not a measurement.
{"formula": "Sr4Ge5Si2", "space_group": "P2/m", "property": "Bader charges", "method": {"name": "r²SCAN, with Bader's analysis of the density", "program": "our DFT code", "known_error": "In our tests on over 100 crystals, our DFT code's and VASP's mean charges of an element differed by 0.01 e in the median, and by about 0.3 e at most, in perchlorates, where our DFT code's match a calculation with all the electrons."}, "notes": ["Sites are numbered by element in the order of the structure's list, and are given only where an element's atoms differ by 0.05 e or more.", "A Bader charge is not an oxidation state: in a salt it's usually smaller, and in an alloy it also counts how the atoms share the space.", "Our own script averages the atoms' charges, and gives any maximum of the density on a bond between two like atoms of a non-metal or metalloid to those atoms.", "Electrons between the atoms, as in an electride, count as an atom's unless the density has a maximum there."], "structure": {"cell": {"a": 7.244, "b": 4.717, "c": 8.135, "beta": 91.74}, "sites": [["Sr", "2m", 0.2343, 0, 0.3667], ["Sr", "2m", 0.2695, 0, 0.8686], ["Ge", "1b", 0, 0.5, 0], ["Ge", "2n", 0.0851, 0.5, 0.643], ["Ge", "2n", 0.389, 0.5, 0.1209], ["Si", "2n", 0.42, 0.5, 0.6226]], "relaxed_in": "r²SCAN", "starting_structure": "a calculated one from the Alexandria database"}, "values": {"mean_charges_e": {"Sr": 1.35, "Ge": -0.83, "Si": -0.62}, "charges_of_unlike_sites_e": {"Ge1": -0.64, "Ge2": -0.88, "Ge3": -0.88}, "mean_basin_volumes_Å3": {"Sr": 20.0, "Ge": 29.4, "Si": 25.4}}, "ground_state": {"method": "r²SCAN", "program": "our DFT code", "energy_above_hull_meV_per_atom": 56, "magnetic_order": "none"}, "run_times": {"this_property": ["Our DFT code, r²SCAN single point with Bader charges (11 atoms, 324 k-points): 8 s on 16 vCPUs (AMD EPYC)."]}}